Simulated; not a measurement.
{"formula": "Gd3Bi2O8", "space_group": "Cm", "property": "band gap and magnetic moments under pressure", "method": {"name": "r²SCAN, from cells of slightly less and more volume with the shape and atoms relaxed, at 0 K", "program": "dft", "known_error": "In our tests of r²SCAN on nine mostly stiff crystals without moments, the gap's dE/d ln V was on average 1.0 eV from the measured one and its dE/dP 7 meV per GPa, though a soft crystal's error per GPa can be many times that, and those tests say nothing of a magnet's slopes."}, "notes": ["The slopes leave out spin–orbit coupling, which can change them.", "The remaining notes are on the crystal's structure and ground state.", "r²SCAN can choose the wrong magnetic order, or give one to a crystal that really has none."], "caution": "Some of these results are doubtful; see the notes after them.", "values": {"gap_slope_with_pressure_meV_per_GPa": null, "gap_slope_with_log_volume_eV": null, "least_direct_gap_slope_with_log_volume_eV": null, "log_moment_slope_with_log_volume": null, "hydrostatic_bulk_modulus_GPa": null}, "structure": {"cell": {"a": 13.106, "b": 3.735, "c": 9.614, "beta": 120.55}, "sites": [["Gd", "2a", 0, 0, 0], ["Gd", "2a", 0.1675, 0, 0.7516], ["Gd", "2a", 0.5544, 0, 0.374], ["Bi", "2a", 0.3813, 0, 0.6203], ["Bi", "2a", 0.7773, 0, 0.1812], ["O", "2a", 0.1714, 0, 0.5049], ["O", "2a", 0.1973, 0, 0.0166], ["O", "2a", 0.3558, 0, 0.3378], ["O", "2a", 0.3719, 0, 0.8584], ["O", "2a", 0.5814, 0, 0.6367], ["O", "2a", 0.6045, 0, 0.1678], ["O", "2a", 0.9485, 0, 0.1954], ["O", "2a", 0.9749, 0, 0.7411]], "relaxed_in": "r²SCAN", "starting_structure": "a calculated one from the Materials Project"}, "ground_state": {"method": "r²SCAN", "program": "dft", "energy_above_hull_meV_per_atom": 98, "band_gap_eV": 0.09, "band_gap_with_spin_orbit_eV": 0.1, "magnetic_order": "antiferromagnetic"}, "notes_on_the_results": {"notes": ["Under pressure the cell has a strain that costs next to nothing, so no slope is given.", "Its elastic constants didn't settle whether the structure is mechanically stable, and these results are for it with its symmetry kept.", "The remaining notes are on the crystal's structure and ground state.", "The ground state's band edges weren't searched for again with spin–orbit coupling, so its gap with that may be too wide.", "In r²SCAN, a gap as narrow as this crystal's is often half the real one, or less."]}, "run_times": {"this_property": ["r²SCAN relaxation in a fixed cell, 7 runs (26 atoms, 100 k-points, spin-polarised): from 3.1 min (5 steps) to 6.4 min (11 steps) on 16 vCPUs (AMD EPYC), summing to 35 min."]}}